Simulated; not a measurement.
{"formula": "Ba3VO5", "space_group": "I4/mcm", "property": "band gap", "method": {"name": "HSE06, without phonons or spin–orbit coupling", "program": "dft", "known_error": "In our tests on seven magnetic oxides of Ti or V, HSE06's gap was 0.9 to 2.2 eV wider than the measured one."}, "notes": ["Excitations within a partly filled d shell can absorb light far below this gap.", "Coordinates of k are in the reciprocal axes of the conventional cell.", "The remaining notes are on the crystal's structure and ground state.", "r²SCAN+U can choose the wrong magnetic order, or give one to a crystal that really has none.", "A U can give moments to a compound with one d electron that really has none, as it does the metal SrVO₃, and VO₂, whose ions really pair."], "caution": "The crystal's structure or ground state is in some doubt; see the notes after the results.", "structure": {"cell": {"a": 7.27, "c": 11.89}, "sites": [["Ba", "4a", 0, 0, 0.25], ["Ba", "8h", 0.1796, 0.6796, 0], ["V", "4b", 0, 0.5, 0.25], ["O", "4c", 0, 0, 0], ["O", "16l", 0.1358, 0.6358, 0.344]], "relaxed_in": "r²SCAN+U (U = 1 eV on V)", "starting_structure": "a calculated one from the Materials Project"}, "values": {"band_gap_eV": 2.54, "gap_type": "direct", "valence_top_at": "zone-boundary point k = (0.5, 0.5, 0)", "conduction_bottom_at": "zone-boundary point k = (0.5, 0.5, 0)", "least_direct_gap_eV": 2.54, "sizes_of_the_largest_moments_within_atomic_spheres_μB": {"V": 0.72}}, "ground_state": {"method": "r²SCAN+U", "program": "dft", "energy_above_hull_meV_per_atom": 0, "band_gap_eV": 1.04, "magnetic_order": "antiferromagnetic", "kind_of_order_is_decided_in_this_method": false}, "notes_on_the_results": {"notes": ["The valence bands are as high at the zone-boundary point k = (0.5, 0.5, 0.5), to within 0.01 eV.", "The remaining notes are on the crystal's structure and ground state.", "The magnetic order is undecided, since the lowest states are too close to rank with confidence.", "The gap depends on the order: in r²SCAN+U and on the same k-points, another state, with a net moment of 1.0 μB per formula unit, has a gap that is 0.17 eV narrower."]}, "run_times": {"this_property": ["HSE06 single point with band energies (18 atoms, 3×3×3 k-mesh, bands at 6 k-points, spin-polarised): 3.9 min on 16 vCPUs (Intel Xeon)."]}}